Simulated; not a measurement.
{"formula": "Sb4Se3", "space_group": "R-3m", "property": "band gap", "method": {"name": "HSE06, without phonons or spin–orbit coupling, but for the values that name the coupling", "program": "dft", "known_error": "In our tests HSE06 closed several narrow gaps, of up to 0.3 eV, and an optical one of 0.75 eV. A zero can also be false where the real crystal has a lower symmetry."}, "notes": ["The calculation keeps the crystal's symmetry, so it could miss a gap that needs orbitals or charges to order, or atoms to pair.", "The change that spin–orbit coupling makes to the gap is from HSE06 made self-consistent with it.", "A gap that the coupling opens usually lies between inverted bands."], "caution": "The crystal's structure or ground state is in some doubt; see the notes after the results.", "values": {"band_gap_eV": 0.0, "band_gap_with_spin_orbit_eV": 0.1}, "structure": {"cell": {"a": 4.12, "c": 40.619}, "sites": [["Sb", "6c", 0, 0, 0.147], ["Sb", "6c", 0, 0, 0.2885], ["Se", "3a", 0, 0, 0], ["Se", "6c", 0, 0, 0.4153]], "relaxed_in": "r²SCAN+rVV10", "starting_structure": "a calculated one from the Alexandria database"}, "ground_state": {"method": "r²SCAN+rVV10", "program": "dft", "energy_above_hull_meV_per_atom": 21, "band_gap_eV": 0.0, "band_gap_with_spin_orbit_eV": 0.0, "magnetic_order": "none"}, "notes_on_the_results": {"notes": ["The valence and conduction bands overlap, by at least 0.11 eV.", "The remaining notes are on the crystal's structure and ground state.", "The ground state's bands, in r²SCAN+rVV10, touch or overlap only slightly, and that functional can close a real gap."]}, "run_times": {"this_property": ["HSE06 single point with band energies (7 atoms, 100 k-points, bands at 6 k-points): 1.7 min on 16 vCPUs (AMD EPYC).", "HSE06+SOC single point with band energies, 4 runs (7 atoms, 100 k-points): from 2.8 min (bands at 4 k-points) to 17 min (bands at 19 k-points) on 32 vCPUs, summing to 50 min.", "Together these used 27 vCPU-hours."]}}